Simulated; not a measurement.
{"formula": "BaGeP", "space_group": "P2_1/m", "property": "plasma frequency and Fermi velocity", "method": {"name": "r²SCAN+rVV10", "program": "The DFT code and BoltzTraP2 26.3.1", "known_error": "In our tests on 28 metals, its plasma frequencies missed the measured ones by 13% in the median and were mostly too high, most of all in the magnets Fe and FeSn, at 1.7 and 2.6 times the measured."}, "notes": ["BoltzTraP2 interpolated the bands from 892 irreducible k-points. The sums over the Fermi surface are at 300 K, without spin–orbit coupling. The plasma frequency is Drude's, unscreened. All electrons are taken to have one mean free path λ, which isn't calculated. Correlations that make electrons heavier are left out."], "structure": {"cell": {"a": 4.661, "b": 4.549, "c": 8.603, "beta": 103.2}, "sites": [["Ba", "2e", 0.1661, 0.25, 0.2888], ["Ge", "2e", 0.4035, 0.25, 0.9335], ["P", "2e", 0.3265, 0.25, 0.669]], "relaxed_in": "r²SCAN+rVV10", "starting_structure": "a calculated one from the Alexandria database"}, "values": {"plasma_frequency_eV": 2.87, "rms_fermi_velocity_1e5_m_per_s": 4.78, "resistivity_times_mean_free_path_1e-16_ohm_m2": 32.3, "lowest_plasma_frequency_eV": 1.84, "highest_plasma_frequency_eV": 4.05, "resistivity_times_mean_free_path_along_best_axis_1e-16_ohm_m2": 18.2, "resistivity_times_mean_free_path_along_worst_axis_1e-16_ohm_m2": 61.3}, "ground_state": {"method": "r²SCAN+rVV10", "program": "dft", "energy_above_hull_meV_per_atom": 64, "magnetic_order": "none"}, "notes_on_the_results": {"notes": ["The plasma frequency is 4.05 eV along b, 2.23 at 5° from a and 1.84 at 5° from the normal to the ab plane, with a root mean square of 2.87. On their own k-mesh, these sums have 0.41 states per eV and atom at the Fermi level.", "The resistivity times λ is 18.2 × 10⁻¹⁶ Ω m² along b, 46.5 at 6° from the normal to the bc plane and 61.3 at 6° from c, with a harmonic mean of 32.3."]}, "run_times": {"this_property": ["r²SCAN+rVV10 single point with band energies, 5 runs (6 atoms, 270 k-points): from 9 s (bands at 126 k-points) to 17 s (bands at 892 k-points) on 16 vCPUs (Intel Xeon), summing to 61 s.", "BoltzTraP2, band interpolation and Boltzmann transport, 3 runs (6 atoms, 2 bands): from 3 s (126 irreducible k-points) to 5 s (892 irreducible k-points) on 4 vCPUs (AMD EPYC), summing to 13 s.", "Together these used 17 vCPU-minutes."]}}